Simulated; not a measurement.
{"formula": "PdF3", "space_group": "P321", "property": "lattice thermal conductivity", "of": {"temperature_K": 300}, "method": {"name": "the phonons' Boltzmann equation with three-phonon, four-phonon and isotope scattering but none by electrons or spins, and wave-like tunnelling between branches, on forces from r²SCAN", "program": "The DFT code, phono3py 4.13 and FourPhonon 1.3, with our own scripts for the force constants", "known_error": "In our test on six metals, against the lattice's part in published calculations that have the electrons' scattering, three came within 15% and three were about 2 to 4 times too high, and four carbides and nitrides that we checked for their high values were 4 to 9 times too high."}, "notes": ["The conductivity is a mean over directions, for the perfect lattice as it is at 0 K, whether or not that survives to this temperature.", "The force constants were fitted to the forces in 118 randomly displaced supercells, without the long-range forces of Born charges, which need a gap.", "The forces are those of the ferrimagnetic state that was calculated, at 0 K. Heat that the spins carry is left out, and so is their scattering of phonons. That scattering would lower the lattice's part, above all where the spins are disordered.", "In r²SCAN the crystal has no gap, or one of under 0.1 eV. Heat that electrons carry, which is most of a good metal's, is left out, and so is their scattering of phonons. In our test, InAs, InSb and black phosphorus, whose calculated gaps are under 0.1 eV, came within 13% of their measured conductivities. Cu, TiC and θ-TaN came within 15% of the lattice's part in published calculations that have that scattering, but W was 4 times as high. Al was about 2 to 3.5 times as high as published even without it. TiN, HfN, TaC and NbC, which were checked for their high values, were 4 to 9 times as high as published lattice parts.", "The strongest bonds set the cubic forces' share, which says little of a loosely held atom.", "The carriers' medians are weighted by the heat that each mode carries, and that of the free path needn't be the product of the other two. These medians follow whichever modes still carry the heat, so more scattering can raise them.", "Branches are counted from the lowest at each wavevector.", "The phonons' mesh has 847 wavevectors, and a listed mode's share of the heat is that of all its equivalent wavevectors together. The modes nearest Γ also stand for the longer waves that the mesh misses, so their shares, and those of the lowest frequencies, depend on the mesh. The four-phonon rates are sampled at random, so the lifetime and share of a mode that is scattered mostly that way can be far off.", "Tunnelling between branches is in the conductivity, and is left out of the shares of the heat and of the medians.", "The grains' walls are taken to scatter every phonon. The values by axis within one grain have the bulk crystal's tunnelling.", "An element's sites are numbered in the order in which the structure lists them.", "The heat capacity and the diffusivity too are the vibrations' alone.", "The supercells' electrons are smeared by 0.2 eV, which weakens any anomaly that comes from the Fermi surface.", "Wavevectors q are in the reciprocal axes of the conventional cell.", "The remaining notes are on the crystal's structure and ground state.", "A real form can lie above another if it is made at high pressure or temperature. DFT can also misrank two forms, as r²SCAN puts rutile above anatase, and hcp Co above bcc.", "Without a U, r²SCAN can turn an insulating oxide or halide with moments into a metal.", "r²SCAN can give a metal moments that are too large, or that the real one lacks, and can choose the wrong order."], "caution": "Some of these results are doubtful; see the notes after them.", "structure": {"cell": {"a": 5.213, "c": 7.256}, "sites": [["Pd", "1a", 0, 0, 0], ["Pd", "2d", "1/3", "2/3", 0.3424], ["F", "3f", 0.6252, 0, 0.5], ["F", "6g", 0.0641, 0.3406, 0.1847]], "relaxed_in": "r²SCAN", "starting_structure": "a calculated one from the Materials Project"}, "values": {"conductivity_W_per_m_K": 2.0, "conductivity_by_axis_W_per_m_K": {"a": 1.6, "b": 1.6, "c": 2.8}, "isotopically_pure_conductivity_W_per_m_K": 2.0, "conductivity_in_100_nm_grains_W_per_m_K": 1.8, "conductivity_by_axis_within_one_100_nm_grain_W_per_m_K": {"a": 1.5, "b": 1.5, "c": 2.4}, "frequency_below_which_heat_is_carried_in_100_nm_grains_cm-1": {"50%": 48, "90%": 144}, "percent_of_heat_by_the_lowest_three_branches_in_100_nm_grains": 76, "lattice_thermal_diffusivity_mm2_per_s": 0.81, "isochoric_heat_capacity_MJ_per_m3_K": 2.51, "heat_carriers": {"median_free_path_nm": 11, "median_speed_km_per_s": 2.1, "median_lifetime_ps": 4.5, "percent_of_heat_capacity_that_carries_half_the_heat": 1.2}, "frequency_below_which_heat_is_carried_cm-1": {"50%": 42, "90%": 129}, "percent_of_heat_by_frequency_cm-1": {"0 to 20": 16, "20 to 40": 29, "40 to 60": 24, "60 to 80": 11, "80 to 100": 5, "100 to 120": 3, "120 to 140": 3, "140 to 160": 2, "160 to 180": 1, "180 to 200": 1, "over 200": 4}, "percent_of_heat_by_branch": {"1": 29, "2": 30, "3": 20, "4": 5, "5": 2, "6": 1, "7 to 36": 13}, "modes_that_carry_the_most_heat": [{"branch": 1, "at": "q = (1/11, 0, 0)", "equivalent_wavevectors": 6, "frequency_cm-1": 13, "speed_km_per_s": 2.9, "lifetime_ps": 24, "percent_of_heat": 4.2}, {"branch": 2, "at": "q = (1/11, 0, 0)", "equivalent_wavevectors": 6, "frequency_cm-1": 15, "speed_km_per_s": 2.7, "lifetime_ps": 25, "percent_of_heat": 3.8}, {"branch": 2, "at": "q = (0, 1/11, 1/7)", "equivalent_wavevectors": 6, "frequency_cm-1": 19, "speed_km_per_s": 2.9, "lifetime_ps": 22, "percent_of_heat": 3.2}, {"branch": 3, "at": "q = (0, 0, 1/7)", "equivalent_wavevectors": 2, "frequency_cm-1": 29, "speed_km_per_s": 4.3, "lifetime_ps": 22, "percent_of_heat": 3.0}, {"branch": 3, "at": "q = (1/11, 0, 1/7)", "equivalent_wavevectors": 6, "frequency_cm-1": 36, "speed_km_per_s": 4.0, "lifetime_ps": 8.7, "percent_of_heat": 2.4}, {"branch": 3, "at": "q = (1/11, 0, 0)", "equivalent_wavevectors": 6, "frequency_cm-1": 21, "speed_km_per_s": 4.0, "lifetime_ps": 7.2, "percent_of_heat": 2.4}, {"branch": 2, "at": "q = (1/11, 1/11, 1/7)", "equivalent_wavevectors": 12, "frequency_cm-1": 28, "speed_km_per_s": 2.7, "lifetime_ps": 11, "percent_of_heat": 2.3}, {"branch": 1, "at": "q = (1/11, 1/11, 1/7)", "equivalent_wavevectors": 12, "frequency_cm-1": 23, "speed_km_per_s": 2.3, "lifetime_ps": 11, "percent_of_heat": 1.7}], "heat_capacity_weighted_anharmonic_linewidth_percent_of_frequency": 6.9, "cubic_forces_at_classical_thermal_displacements_percent_of_harmonic": 22, "four_phonon_percent_of_heat_carrying_phonons_scattering": 16, "tunnelling_percent_of_conductivity": 26}, "ground_state": {"method": "r²SCAN", "program": "dft", "energy_above_hull_meV_per_atom": 69, "magnetic_order": "ferrimagnetic"}, "notes_on_the_results": {"notes": ["The conductivity would be 15% higher without four-phonon scattering, and 1% lower in the relaxation-time approximation.", "Our own correction for the longest sound waves, which phono3py's mesh samples poorly, gives 8% of the conductivity.", "Tunnelling isn't calculated again for the mean values without four-phonon scattering, with one isotope of each element and in grains, but is held at 0.53 W/(m K).", "By the fitted force constants, the lowest optical mode at Γ is 90 cm⁻¹, with 79% of its kinetic energy on F (74% on F2) and 21% on Pd (14% on Pd2); and the lowest mode of the waves that double the cell, at A, is 31 cm⁻¹, with 64% of its kinetic energy on F (57% on F2) and 36% on Pd (21% on Pd1 and 15% on Pd2). Under 40 cm⁻¹ the fit can be off by tens of cm⁻¹, and can hide a weak instability.", "At 300 K its phonons are strongly damped. Heat then also shifts their frequencies, which is left out, and can change the value by a third or more.", "A separate calculation of its harmonic spectrum, by frozen waves, found no imaginary mode at its own wavevectors.", "The remaining notes are on the crystal's structure and ground state.", "The crystal lies 69 meV per atom above another structure of this formula, one from our own calculations in space group R-3.", "The Pd ions lie on a symmetry axis and, by a rough count from the net moment, may have their d level partly filled. Uniform strains that split it led to no clearly lower state, but no run started from a Jahn–Teller distortion that alternates from ion to ion. So r²SCAN could have missed a gap that needs such a distortion, or an order of the orbitals or charges."]}, "run_times": {"this_property": ["Drawing of randomly displaced supercells: 2 s on 4 vCPUs (AMD EPYC).", "r²SCAN single point, 122 runs (spin-polarised): from 29 s (36 atoms, 3×3×3 k-mesh) to 3.2 min (60 atoms, 30 k-points) on 16 vCPUs, summing to 2.3 h.", "phono3py and FourPhonon, phonon Boltzmann transport with three-phonon scattering and randomly sampled four-phonon processes, after a fit of force constants to given forces (12 atoms, 847 three-phonon q-points): 4.5 min on 16 vCPUs (AMD EPYC).", "Together these used 38 vCPU-hours."]}}